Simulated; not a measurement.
{"material": "amorphous Si₆₅Zr₁₉Mg₁₆ oxynitride with 53% N", "family": "silicate glasses and oxynitrides", "design": {"base": "Si", "second": "Mg", "second_percent": 16, "third": "Zr", "third_percent": 19, "fourth": null, "fourth_percent": 0, "nitrogen": 53}, "nominal_atomic_percent": {"Mg": 6.52, "N": 31.41, "O": 27.85, "Si": 26.48, "Zr": 7.74}, "method": "One cell of this glass, which learned potentials quenched from the melt and DFT then relaxed. One cell's values scatter about the glass's. Springs kept the hot anions from pairing. So fast a quench leaves more disorder than a real glass has, and the composition may really crystallise or unmix. VASP then calculated the cells in r²SCAN+rVV10 at one k-point, without spin. A cell counts as relaxed if no force is over 0.15 eV/Å. A learned potential proposes how the ions follow a strain or a field, and directions in which it slides are pinned. That can leave one cell's modulus a fifth too high. The moduli are Voigt's averages, an upper bound. Neighbours are counted within 1.32 times the cation's usual distance to its three nearest anions, and their means are over the cations. The mean bond length averages each kind of bond's median. The formation energy is from the elements' crystals and molecules, whose runs had their own cutoff and k-meshes, with no correction. The electrons' responses are plain r²SCAN's. The spectrum is of independent electrons on a finer mesh, with the empty bands raised by HSE06's shift. Tauc's line is fitted where α is 30,000 to 200,000 per cm, and no gap is given where it ends well below the cells' lowest transitions. The index is at 633 nm, from ε∞ in a finite field, with that spectrum's dispersion.", "check_against_measurements": {"summary": "Against measurements on dense films and bulk glasses of oxides and oxynitrides, this method's mean error, and its root-mean-square error in a change, were: density 1% low and 5% (45 cases); Young's modulus 18% low and 21% (29 cases); index 1% high and 3% (34 cases); dielectric constant κ 3% low and 37% (76 cases); Tauc gap 13% low and 23% (31 cases, and 1 with no value). Over amorphous materials of all sorts, they were 1% high and 2% for 50 bond lengths, and 1% high and 13% for 53 coordination numbers. No formation energy or thermal conductivity was compared.", "properties": {"density": {"bar": "met", "least_change_taken_as_resolved": "12%"}, "Young's modulus": {"bar": "missed, with an error in a change of 21% (23% among films), against a bar of 11% and 64% for predicting no change", "least_change_taken_as_resolved": "26%"}, "refractive index": {"bar": "missed, with an error in a change of 4.1% among films, against a bar of 3.5% and 19% for predicting no change", "least_change_taken_as_resolved": "7%"}, "dielectric constant κ": {"bar": "missed, with an error in a change of 37% (45% among films), against a bar of 15% and 90% for predicting no change", "least_change_taken_as_resolved": "45%"}, "Tauc gap": {"bar": "missed, with an error in a change of 23%, against a bar of 9% and 39% for predicting no change", "least_change_taken_as_resolved": "26%"}, "mean bond length": {"bar": "missed, with an error in a change of 2.7% among films, against a bar of 2% and 22% for predicting no change", "least_change_taken_as_resolved": "4%"}, "mean coordination number": {"bar": "missed, with an error in a change of 13% (15% among films), against a bar of 10% and 69% for predicting no change", "least_change_taken_as_resolved": "17%"}}}, "atoms_in_the_cell": {"Mg": 7, "N": 32, "O": 29, "Si": 27, "Zr": 8}, "density_g_per_cm3": 3.394, "youngs_modulus_gpa": 144.795, "mean_coordination": 4.452, "mean_bond_length_angstrom": 1.892, "formation_energy_ev_per_atom": -2.033, "static_dielectric_constant": 11.784, "refractive_index": 1.97, "tauc_gap_ev": 4.213, "bulk_modulus_gpa": 112.607, "shear_modulus_gpa": 56.31, "electronic_dielectric_constant": 3.748, "hse06_gap_between_levels_at_gamma_ev": 3.856, "failures": [], "structure_from_the_learned_potential": {"cubic_cell_side_angstrom": 10.767, "positions_angstrom": {"Mg": [[10.468, 3.218, 0.077], [3.348, 5.296, 6.429], [10.12, 6.191, 7.873], [2.016, 2.163, 2.959], [6.42, 2.419, 7.837], [6.785, 4.677, 6.562], [0.618, 10.413, 3.407]], "N": [[6.83, 1.614, 1.305], [1.87, 0.516, 7.2], [5.968, 10.289, 9.756], [1.93, 5.597, 4.907], [8.395, 1.805, 3.76], [6.188, 8.105, 3.807], [3.934, 5.974, 2.538], [6.098, 8.064, 6.553], [3.789, 1.695, 5.407], [2.629, 0.025, 3.462], [0.162, 3.862, 6.502], [9.882, 1.239, 6.692], [0.272, 9.776, 5.296], [10.514, 9.388, 0.112], [10.391, 6.431, 5.662], [6.152, 6.156, 1.244], [3.958, 6.779, 7.79], [1.662, 8.362, 7.43], [4.452, 1.447, 8.1], [1.909, 7.774, 0.531], [8.292, 0.159, 10.135], [10.184, 4.27, 3.882], [6.443, 6.71, 9.187], [8.013, 8.131, 0.054], [2.77, 3.327, 7.559], [1.412, 8.189, 3.22], [10.127, 7.011, 1.578], [5.132, 5.214, 5.252], [4.151, 9.623, 7.558], [4.687, 3.631, 0.789], [8.099, 6.186, 6.997], [1.311, 5.477, 8.426]], "O": [[8.428, 5.431, 0.239], [6.235, 2.279, 9.718], [7.948, 8.766, 8.284], [5.382, 4.411, 8.248], [1.394, 5.55, 2.223], [1.791, 10.716, 1.026], [8.292, 3.133, 7.446], [6.695, 0.495, 7.385], [8.028, 5.881, 4.102], [6.19, 3.828, 2.994], [2.713, 1.727, 10.0], [0.034, 1.225, 10.404], [3.484, 8.113, 5.324], [0.278, 1.669, 3.561], [2.25, 9.681, 9.528], [5.089, 10.284, 4.06], [3.024, 3.674, 3.525], [4.769, 9.202, 1.79], [4.028, 5.707, 10.204], [4.732, 1.795, 2.961], [9.46, 3.33, 1.732], [1.368, 2.667, 1.182], [9.44, 0.501, 1.746], [10.758, 3.132, 8.775], [7.321, 10.277, 5.132], [6.46, 2.78, 5.862], [10.371, 7.166, 9.522], [8.485, 8.175, 5.233], [7.328, 10.16, 2.486]], "Si": [[7.514, 9.417, 9.734], [8.741, 6.612, 5.444], [3.991, 0.71, 4.065], [2.449, 9.792, 7.891], [2.584, 5.224, 3.335], [3.168, 1.723, 6.988], [6.964, 8.717, 5.212], [5.944, 9.463, 2.837], [9.734, 7.833, 0.093], [5.332, 10.739, 8.173], [0.406, 0.247, 6.334], [7.966, 0.886, 2.403], [7.174, 7.417, 7.759], [6.78, 0.953, 10.465], [9.835, 2.712, 3.296], [9.74, 0.097, 0.195], [1.051, 7.144, 1.907], [9.863, 2.805, 7.349], [1.583, 1.383, 0.266], [7.236, 6.557, 0.003], [1.463, 9.352, 0.155], [0.325, 4.93, 5.148], [5.643, 2.742, 1.866], [4.644, 5.369, 1.032], [4.386, 8.12, 6.747], [4.987, 5.923, 8.835], [1.232, 3.942, 7.858]], "Zr": [[9.103, 5.354, 2.278], [1.165, 7.896, 5.431], [3.362, 8.837, 3.262], [2.05, 7.124, 9.106], [7.905, 1.212, 5.767], [5.874, 6.096, 3.488], [4.937, 3.313, 4.612], [4.169, 2.987, 9.511]]}}, "structure_relaxed_by_dft": {"cubic_cell_side_angstrom": 10.794, "positions_angstrom": {"Mg": [[10.494, 3.222, 0.071], [3.35, 5.318, 6.443], [10.133, 6.217, 7.889], [1.997, 2.17, 2.992], [6.432, 2.434, 7.854], [6.807, 4.689, 6.574], [0.606, 10.445, 3.431]], "N": [[6.855, 1.623, 1.309], [1.876, 0.518, 7.216], [5.992, 10.317, 9.776], [1.937, 5.611, 4.907], [8.404, 1.813, 3.771], [6.221, 8.123, 3.834], [3.953, 5.965, 2.539], [6.116, 8.088, 6.578], [3.8, 1.705, 5.426], [2.628, 0.039, 3.479], [0.179, 3.843, 6.493], [9.909, 1.233, 6.709], [0.281, 9.791, 5.317], [10.55, 9.411, 0.111], [10.417, 6.433, 5.674], [6.144, 6.188, 1.23], [3.966, 6.796, 7.808], [1.658, 8.39, 7.453], [4.462, 1.455, 8.126], [1.921, 7.806, 0.532], [8.319, 0.154, 10.169], [10.213, 4.281, 3.88], [6.458, 6.73, 9.208], [8.04, 8.146, 0.049], [2.785, 3.341, 7.58], [1.416, 8.205, 3.232], [10.17, 7.021, 1.567], [5.141, 5.236, 5.257], [4.157, 9.651, 7.581], [4.716, 3.627, 0.792], [8.121, 6.203, 7.014], [1.307, 5.51, 8.393]], "O": [[8.442, 5.451, 0.252], [6.25, 2.271, 9.742], [7.975, 8.785, 8.313], [5.409, 4.426, 8.255], [1.417, 5.574, 2.22], [1.808, 10.753, 1.021], [8.321, 3.125, 7.461], [6.705, 0.497, 7.399], [8.062, 5.913, 4.098], [6.21, 3.843, 3.008], [2.712, 1.775, 10.034], [0.037, 1.226, 10.44], [3.492, 8.146, 5.352], [0.263, 1.666, 3.586], [2.256, 9.708, 9.547], [5.093, 10.308, 4.072], [3.024, 3.676, 3.534], [4.769, 9.189, 1.819], [4.042, 5.678, 10.215], [4.758, 1.797, 2.978], [9.491, 3.337, 1.734], [1.356, 2.672, 1.207], [9.459, 0.492, 1.758], [10.789, 3.158, 8.791], [7.341, 10.312, 5.132], [6.473, 2.795, 5.876], [10.411, 7.179, 9.548], [8.507, 8.197, 5.278], [7.325, 10.188, 2.479]], "Si": [[7.534, 9.439, 9.763], [8.767, 6.628, 5.457], [4.003, 0.72, 4.083], [2.457, 9.821, 7.91], [2.598, 5.232, 3.338], [3.18, 1.732, 7.013], [6.985, 8.748, 5.237], [5.956, 9.47, 2.861], [9.763, 7.852, 0.094], [5.339, 10.771, 8.198], [0.408, 0.237, 6.358], [7.981, 0.883, 2.417], [7.197, 7.437, 7.782], [6.802, 0.949, 10.497], [9.847, 2.717, 3.31], [9.77, 0.093, 0.204], [1.062, 7.167, 1.907], [9.9, 2.806, 7.36], [1.588, 1.399, 0.272], [7.245, 6.58, 0.002], [1.476, 9.384, 0.153], [0.332, 4.934, 5.151], [5.67, 2.744, 1.881], [4.656, 5.366, 1.032], [4.403, 8.142, 6.777], [5.0, 5.938, 8.849], [1.239, 3.959, 7.858]], "Zr": [[9.139, 5.366, 2.269], [1.162, 7.905, 5.45], [3.352, 8.886, 3.288], [2.015, 7.153, 9.128], [7.919, 1.218, 5.796], [5.895, 6.115, 3.492], [4.949, 3.332, 4.623], [4.197, 3.004, 9.542]]}}, "run_times": ["melt and quench on the learned potential PET-MAD-S 1.6 (with VASP's single points, to correct its pressure), 6 runs (95 to 103 atoms): 3,046 to 8,708 s each on 4 vCPUs (AMD EPYC, Intel Xeon).", "r²SCAN+rVV10 relaxation in VASP, 6 runs (95 to 103 atoms): 302 to 521 s each on 16 vCPUs (AMD EPYC, Intel Xeon).", "r²SCAN response to a field in VASP, 4 runs (101 to 103 atoms): 626 to 1,457 s each on 16 vCPUs (AMD EPYC, Intel Xeon).", "r²SCAN+rVV10 force constants in VASP, 4 runs (101 to 103 atoms): 419 to 707 s each on 16 vCPUs (AMD EPYC, Intel Xeon).", "r²SCAN+rVV10 elastic constants in VASP, 6 runs (95 to 103 atoms): 604 to 907 s each on 16 vCPUs (AMD EPYC, Intel Xeon).", "HSE06 levels in VASP, 4 runs (101 to 103 atoms): 98 to 171 s each on 16 vCPUs (AMD EPYC, Intel Xeon).", "r²SCAN optical spectrum in VASP, 4 runs (101 to 103 atoms): 503 to 692 s each on 16 vCPUs (AMD EPYC, Intel Xeon)."]}